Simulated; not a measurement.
{"formula": "PoO(SeO3)", "space_group": "Ima2", "property": "orbital make-up of the electronic states", "method": {"name": "r²SCAN, with Löwdin's projections of the states", "program": "our DFT code", "known_error": "In our tests on 61 crystals, our DFT code and VASP agreed within 0.05 eV on a centre and 1 point on a share nine times in ten, but another choice of orbitals often changes a share by 10 to 60% of itself, and typically moves a centre by 0.1 eV, or by 0.3 for an early metal's d and 0.7 for a metal's p."}, "notes": ["Our DFT code projects the states on free atoms' orbitals, made orthogonal by Löwdin's method, and our own script averages over energy, so counts and shares are approximate.", "A shell's centre is the mean energy of the middle 80% of its filled states, over all its element's atoms, and its marks are the means around their 10% and 90% points. Its count includes its share of the bonds, so a formally empty shell has one too.", "What a shell has below the lowest energy that is counted, as in the 2s bands of N, O and F, is left out, so its count can be short.", "Energies are from the valence-band top, and states are counted down to −12 eV. A shell may have gaps between its marks, so its centre is a mean and needn't be a level. Weight in a distant band can pull a mark far out, and the centre too.", "The shares of the highest filled and the lowest empty state are means over any states that are degenerate with them. Those within 0.3 eV can differ, since a flatter band nearby can outweigh that state.", "The rest of the states lies in shells that aren't named, such as most elements' outer s, or in no orbital, as between the atoms.", "These states are calculated without spin–orbit coupling, which would split Po 6p and Se 4p.", "The remaining notes are on the crystal's structure and ground state.", "Rough estimates, from structures that learned potentials relaxed, put some other structures of this formula higher, and DFT didn't calculate them.", "Nearly all the compounds of Po from which the hull is built are copies of like elements' compounds, so a missing competing phase is likelier than usual.", "Without spin–orbit coupling, the gap in r²SCAN of a compound of Pb, Bi or Po can be far wider than the real one, as it is in PbTe and Bi₂Te₃.", "With spin–orbit coupling a gap in r²SCAN is usually too narrow, so it needn't be nearer the real one than the gap without."], "structure": {"cell": {"a": 6.96, "b": 12.846, "c": 4.199}, "sites": [["Po", "4b", 0.25, 0.1346, 0], ["Se", "4b", 0.25, 0.6293, 0.2281], ["O", "4b", 0.25, 0.1985, 0.5466], ["O", "4b", 0.25, 0.5022, 0.1263], ["O", "8c", 0.0682, 0.6347, 0.5061]], "relaxed_in": "r²SCAN", "starting_structure": "a guess, made by putting other elements into another crystal's structure, with its cell estimated from like compounds, by learned potentials and a fit to DFT's volumes"}, "values": {"filled_shells": {"Po 6p": {"electrons_per_atom": 1.6, "centre_eV": -4.55, "lower_mark_eV": -7.3, "upper_mark_eV": -1.7}, "Se 4p": {"electrons_per_atom": 2.1, "centre_eV": -4.76, "lower_mark_eV": -6.7, "upper_mark_eV": -1.3}, "O 2p": {"electrons_per_atom": 4.9, "centre_eV": -2.61, "lower_mark_eV": -6.0, "upper_mark_eV": -0.8}}, "shares_within_0.3_eV_of_the_valence_band_top_percent": {"O 2p": 75, "Se 4p": 7, "Po 6p": 3, "the rest": 16}, "shares_within_0.3_eV_of_the_conduction_band_bottom_percent": {"Po 6p": 50, "Se 4p": 22, "O 2p": 8, "the rest": 21}, "shares_of_the_highest_filled_state_percent": {"O 2p": 75, "Se 4p": 6, "Po 6p": 2, "the rest": 17}, "shares_of_the_lowest_empty_state_percent": {"Po 6p": 52, "Se 4p": 22, "O 2p": 5, "the rest": 22}}, "ground_state": {"method": "r²SCAN", "program": "our DFT code", "energy_above_hull_meV_per_atom": 0, "magnetic_order": "none"}, "run_times": {"this_property": ["Our DFT code, r²SCAN single point with density of states (12 atoms, 7×7×7 k-mesh, 14×14×14 k-mesh for the density of states): 78 s on 16 vCPUs (Intel Xeon)."]}}